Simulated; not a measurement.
{"formula": "Co4Ni5", "space_group": "I4/m", "property": "magnetic ground state among collinear orders", "method": {"name": "r²SCAN", "program": "dft", "known_error": "On metals of V to Ni other than oxides and halides in our tests, it told rightly whether a magnet has a net moment or is an antiferromagnet in 82 of 96, made strong magnets' net moments 14% too large on average, and gave moments to 13 of 22 that have no magnetic order. Its competing phases and elements may have used any of our builds. Put on one zero, their energies agreed within 0.13 meV per atom in nine of ten, but about one magnetic run in fifty ended in another state."}, "notes": ["The moments are spins alone, and a site's is that within a sphere whose radius is about 0.4 of its atom's shortest bond.", "A label such as Ni1 counts that element's sites, in the structure's order.", "Moments that are too large can reverse the polarisation's sign, as they do in iron.", "r²SCAN puts the magnetic metals Cr, Fe and Co too low in energy beside many of their compounds, so one that has been made can seem unstable, most of all where that element is among its competing phases.", "In our tests r²SCAN made most magnetic metals' net moments too large, a few by over half. A weak moment can be several times too large, and even a large one may not be real."], "caution": "Some of these results are doubtful; see the notes after them.", "values": {"magnetic_order": "ferromagnetic", "kind_of_order_is_decided_in_this_method": true, "net_moment_μB_per_formula_unit": 11.06, "magnetisation_T": 1.34, "site_moments_μB": {"Co": 2.01, "Ni1": 0.77, "Ni2": 0.77}, "spin_polarisation_at_fermi_level_percent": -69, "list_of_orders": [{"order": "parallel spins", "energy_meV_per_magnetic_atom": 0}, {"order": "spins opposed in none of the Co–Co pairs at 2.40 Å, half of the Co–Ni2 pairs at 2.44 Å and none at 2.50 Å (0.3 to 0.6 μB on only 3/5 of the Ni)", "energy_meV_per_magnetic_atom": 69}, {"order": "spins opposed in half of the Co–Co pairs at 2.40 Å, 1/3 of the Co–Ni2 pairs at 2.44 Å and 2/3 at 2.50 Å (0.5 to 0.8 μB on only 4/5 of the Ni)", "energy_meV_per_magnetic_atom": 147}, {"order": "spins opposed in all of the Co–Co pairs at 2.40 Å, none of the Co–Ni2 pairs at 2.44 Å and all at 2.50 Å", "energy_meV_per_magnetic_atom": 180}]}, "structure": {"cell": {"a": 8.692, "c": 2.55}, "sites": [["Co", "8h", 0.0311, 0.3372, 0], ["Ni", "2a", 0, 0, 0], ["Ni", "8h", 0.3187, 0.3488, 0]], "relaxed_in": "r²SCAN", "starting_structure": "a calculated one from the Alexandria database"}, "ground_state": {"method": "r²SCAN", "program": "dft", "energy_above_hull_meV_per_atom": 76}, "notes_on_the_results": {"notes": ["By their coarse meshes of k-points, the list's energies can be several meV off.", "The polarisation is averaged over about 0.1 eV, and is negative since it favours the minority spin.", "The search of magnetic orders also led to another form, with space group C2/m and 10.61 Å³ per atom, which is 48 meV per atom lower. That form is ferromagnetic, with moments of up to 1.98 μB within atomic spheres.", "Another structure of this formula, one from Alexandria in space group I4/mmm, lies 53 meV per atom below the crystal.", "This is the lowest state, but for one that is told of below, found from 14 collinear starts. The list's distances and energies, per Co or Ni atom, are from rougher runs with fewer k-points, on the structure relaxed from parallel spins. With the two compared states relaxed and with the full k-points, the best other state (spins opposed in none of the Co–Co pairs at 2.40 Å, half of Co–Ni2 at 2.44 Å and half at 2.50 Å) lies 30 meV per Co or Ni atom higher. The list leaves out further states, from +166 up.", "The best other state has relaxed into a structure that differs from the ground state's by a strain of up to 7.5% and shifts of up to 0.32 Å. A start with parallel spins that is relaxed from there ends in another form, 48 meV per atom below the one whose results are given here. So the difference between the orders holds a change of structure, and isn't only a coupling of the spins."]}}